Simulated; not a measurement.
{"material": "amorphous Ge₁₀Se₉₀", "family": "infrared chalcogenide glasses", "design": {"base": "Se", "second": "Ge", "second_percent": 10, "third": null, "third_percent": 0, "fourth": null, "fourth_percent": 0}, "nominal_atomic_percent": {"Ge": 10.0, "Se": 90.0}, "method": "One cell of this glass, which learned potentials quenched from the melt and DFT then relaxed. One cell's values scatter about the glass's. The melts were cooled under a load, which was chosen to bring six trial glasses near their measured densities. So fast a quench leaves more disorder than a real glass has, and the composition may really crystallise or unmix. VASP then calculated the cells in r²SCAN+rVV10 at one k-point, without spin. A cell counts as relaxed if no force is over 0.15 eV/Å. A learned potential proposes how the ions follow a strain or a field, and directions in which it slides are pinned. That can leave one cell's modulus a fifth too high. The moduli are Voigt's averages, an upper bound. Neighbours are counted within 0.4 Å of the sum of their covalent radii but not across four-membered rings, and their means are over the atoms. The mean bond length averages each kind of bond's median. The formation energy is from the elements' crystals and molecules, whose runs had their own cutoff and k-meshes, with no correction. The electrons' responses are plain r²SCAN's. The spectrum is of independent electrons on a finer mesh, with the empty bands raised by HSE06's shift. Tauc's line is fitted where α is 100,000 to 400,000 per cm. The index is at 1550 nm, from that spectrum alone. The index leaves out the defects' absorption, below the Tauc gap or under 0.25 eV in r²SCAN. A nearly gapless cell's index can be a fifth from the others'.", "check_against_measurements": {"summary": "Against measurements on chalcogenide films and glasses, this method's mean error, and its root-mean-square error in a change, were: density 3% low and 4% (32 cases, and 1 with no value); Young's modulus 14% low and 20% (32 cases); index 7% high and 11% (18 cases); dielectric constant κ 4% high and 24% (8 cases, and 2 with no value); Tauc gap 22% low and 29% (27 cases). Over amorphous materials of all sorts, they were 1% high and 2% for 50 bond lengths, and 1% high and 13% for 53 coordination numbers. Between like materials the Tauc gap did no better than predicting no change. There were too few cases to judge dielectric constant κ. No formation energy or thermal conductivity was compared.", "properties": {"density": {"bar": "met", "least_change_taken_as_resolved": "10%"}, "Young's modulus": {"bar": "missed, with an error in a change of 20%, against a bar of 13% and 44% for predicting no change", "least_change_taken_as_resolved": "22%"}, "refractive index": {"bar": "missed, with an error in a change of 11%, against a bar of 3.5% and 22% for predicting no change", "least_change_taken_as_resolved": "13%"}, "mean bond length": {"bar": "missed, with an error in a change of 2.7% among films, against a bar of 2% and 22% for predicting no change", "least_change_taken_as_resolved": "4%"}, "mean coordination number": {"bar": "missed, with an error in a change of 13% (15% among films), against a bar of 10% and 69% for predicting no change", "least_change_taken_as_resolved": "17%"}}, "failed": {"Tauc gap, between like materials": "an error in a change of 29%, against a bar of 9% and 24% for predicting no change"}}, "atoms_in_the_cell": {"Ge": 10, "Se": 90}, "density_g_per_cm3": 4.233, "youngs_modulus_gpa": 11.911, "mean_coordination": 2.2, "mean_bond_length_angstrom": 2.365, "formation_energy_ev_per_atom": -0.008, "bulk_modulus_gpa": 10.444, "shear_modulus_gpa": 4.547, "failures": [], "structure_from_the_learned_potential": {"cubic_cell_side_angstrom": 14.495, "positions_angstrom": {"Ge": [[4.674, 1.929, 3.602], [13.649, 9.087, 1.802], [3.649, 5.096, 4.743], [13.662, 3.713, 12.268], [8.813, 11.37, 10.391], [13.139, 0.605, 13.987], [11.053, 1.869, 1.418], [3.374, 0.673, 9.054], [10.72, 7.391, 8.111], [9.199, 2.193, 4.374]], "Se": [[3.237, 12.977, 3.576], [14.135, 1.149, 6.298], [10.588, 9.473, 5.228], [8.203, 11.955, 1.148], [7.448, 1.656, 5.881], [0.616, 10.094, 3.416], [10.911, 9.703, 7.534], [6.077, 0.271, 4.596], [12.13, 6.6, 13.506], [8.562, 10.582, 4.938], [7.512, 10.679, 12.236], [11.16, 13.172, 4.472], [12.098, 7.242, 10.022], [4.038, 7.238, 11.381], [12.862, 2.682, 5.061], [13.357, 1.366, 1.749], [11.639, 3.581, 10.985], [1.876, 2.479, 8.834], [14.184, 8.963, 5.244], [7.781, 10.186, 8.556], [8.378, 7.273, 13.546], [6.888, 10.155, 1.831], [0.575, 11.996, 10.543], [1.749, 3.874, 3.953], [2.534, 8.451, 7.834], [14.439, 13.657, 5.037], [5.815, 7.679, 4.077], [2.586, 1.825, 4.738], [14.106, 9.939, 9.797], [4.093, 9.013, 12.957], [12.847, 12.213, 5.89], [2.965, 2.009, 0.257], [9.981, 5.719, 12.882], [4.773, 1.061, 1.42], [13.217, 4.701, 14.4], [7.783, 5.765, 6.597], [3.49, 10.793, 4.589], [9.443, 0.601, 2.615], [2.506, 12.395, 1.448], [11.673, 10.397, 1.475], [4.453, 11.654, 0.363], [3.471, 4.282, 0.364], [10.658, 8.564, 11.377], [11.095, 10.824, 10.812], [7.113, 3.633, 14.265], [0.07, 6.799, 4.398], [0.214, 1.591, 12.505], [6.586, 7.86, 6.229], [5.133, 11.238, 6.162], [8.774, 4.2, 3.179], [8.719, 13.737, 10.215], [5.247, 4.699, 13.358], [2.54, 3.724, 10.789], [8.622, 6.329, 8.673], [11.717, 6.055, 6.45], [2.626, 13.634, 7.379], [10.859, 1.192, 13.648], [12.345, 0.169, 10.194], [0.207, 8.924, 14.173], [8.507, 8.531, 2.481], [5.615, 1.107, 8.415], [6.035, 3.12, 9.568], [6.12, 7.303, 10.348], [3.951, 5.06, 7.086], [14.19, 13.613, 9.154], [13.33, 5.252, 7.987], [7.299, 1.766, 12.854], [13.641, 12.798, 13.901], [5.397, 13.44, 13.631], [5.553, 4.136, 3.704], [3.723, 8.018, 0.545], [0.719, 5.108, 11.05], [1.625, 8.735, 9.97], [5.807, 9.615, 9.624], [7.661, 6.74, 1.194], [12.644, 12.505, 1.586], [4.917, 12.887, 11.435], [10.848, 4.166, 2.078], [1.596, 7.103, 0.146], [9.214, 12.762, 5.629], [3.79, 11.696, 8.072], [9.296, 11.19, 13.744], [12.679, 3.182, 8.928], [7.96, 2.744, 10.819], [12.985, 6.935, 2.639], [10.494, 14.155, 8.772], [10.777, 2.408, 6.109], [3.42, 7.334, 4.046], [3.021, 14.305, 11.225], [1.938, 6.185, 7.457]]}}, "structure_relaxed_by_dft": {"cubic_cell_side_angstrom": 14.539, "positions_angstrom": {"Ge": [[4.714, 1.986, 3.736], [13.727, 9.04, 1.694], [3.679, 5.18, 4.849], [13.73, 3.713, 12.265], [8.807, 11.264, 10.475], [13.098, 0.58, 13.92], [11.005, 1.908, 1.328], [3.429, 0.781, 9.09], [10.811, 7.341, 8.092], [9.241, 2.285, 4.303]], "Se": [[3.281, 13.023, 3.594], [14.208, 1.14, 6.378], [10.572, 9.568, 5.253], [7.986, 12.212, 1.155], [7.555, 1.889, 5.927], [0.575, 10.212, 3.243], [11.121, 9.645, 7.538], [6.184, 0.397, 4.761], [12.21, 6.563, 13.607], [8.56, 10.704, 5.073], [7.401, 10.67, 12.296], [11.131, 13.129, 4.135], [12.18, 7.222, 10.036], [4.106, 7.142, 11.441], [12.974, 2.63, 5.074], [13.252, 1.174, 1.694], [11.711, 3.62, 10.953], [1.953, 2.603, 8.814], [14.23, 9.156, 5.156], [7.845, 10.025, 8.64], [8.462, 7.191, 13.515], [6.8, 10.357, 1.932], [0.621, 12.155, 10.638], [1.763, 3.944, 4.124], [2.408, 8.581, 7.871], [14.503, 13.719, 5.051], [5.818, 7.745, 4.03], [2.612, 1.88, 4.863], [14.256, 10.005, 10.124], [4.149, 8.933, 13.009], [12.795, 12.288, 5.639], [3.043, 1.997, 0.386], [10.05, 5.545, 13.159], [4.844, 1.024, 1.583], [13.351, 4.675, 14.431], [7.744, 5.884, 6.634], [3.449, 10.839, 4.623], [9.239, 0.787, 2.436], [2.391, 12.57, 1.498], [11.703, 10.187, 1.1], [4.187, 11.673, 0.273], [3.563, 4.261, 0.539], [10.701, 8.497, 11.4], [11.093, 10.8, 11.027], [7.169, 3.564, 14.438], [0.13, 6.961, 4.49], [0.231, 1.589, 12.552], [6.605, 8.0, 6.183], [5.088, 11.32, 6.197], [9.029, 4.405, 3.275], [8.713, 13.621, 10.166], [5.326, 4.716, 13.571], [2.58, 3.781, 10.814], [8.645, 6.43, 8.693], [11.666, 5.869, 6.439], [2.686, 13.79, 7.405], [10.836, 1.263, 13.569], [12.334, 0.11, 10.101], [0.303, 8.787, 14.139], [8.492, 8.731, 2.394], [5.691, 1.178, 8.493], [6.183, 3.126, 9.718], [6.231, 7.07, 10.495], [4.037, 5.263, 7.195], [14.199, 13.618, 9.104], [13.376, 5.185, 7.913], [7.214, 1.67, 13.058], [13.552, 12.797, 13.717], [5.322, 13.4, 13.678], [5.577, 4.198, 3.795], [3.794, 7.947, 0.573], [0.722, 5.134, 11.065], [1.781, 8.886, 10.126], [5.897, 9.356, 9.694], [7.588, 6.961, 1.149], [12.448, 12.386, 1.3], [4.84, 12.968, 11.448], [11.069, 4.181, 2.123], [1.681, 6.978, 0.156], [9.269, 12.952, 5.481], [3.743, 11.801, 8.094], [9.119, 11.507, 13.788], [12.735, 3.129, 8.914], [8.023, 2.561, 11.036], [13.128, 6.929, 2.68], [10.519, 13.923, 8.722], [10.852, 2.042, 5.988], [3.428, 7.399, 4.08], [3.045, 14.521, 11.275], [1.949, 6.286, 7.537]]}}, "run_times": ["melt and quench on a learned NEP in LAMMPS, and an anneal on PET-MAD-S 1.6, 6 runs (100 atoms): 751 to 1,161 s each on 4 vCPUs (AMD EPYC, Intel Xeon).", "r²SCAN+rVV10 relaxation in VASP, 6 runs (100 atoms): 483 to 1,649 s each on 16 vCPUs (AMD EPYC).", "r²SCAN response to a field in VASP, 3 runs (100 atoms): 2,395 to 3,074 s each on 16 vCPUs (AMD EPYC).", "r²SCAN+rVV10 force constants in VASP, 3 runs (100 atoms): 571 to 719 s each on 16 vCPUs (AMD EPYC, Intel Xeon).", "r²SCAN+rVV10 elastic constants in VASP, 6 runs (100 atoms): 859 to 1,559 s each on 16 vCPUs (AMD EPYC, Intel Xeon).", "HSE06 levels in VASP, 4 runs (100 atoms): 207 to 353 s each on 16 vCPUs (AMD EPYC, Intel Xeon).", "r²SCAN optical spectrum in VASP, 4 runs (100 atoms): 537 to 723 s each on 16 vCPUs (AMD EPYC).", "r²SCAN response to a field in VASP, with no result: 138 s on 16 vCPUs (AMD EPYC)."]}